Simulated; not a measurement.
{"formula": "GdCo3O6", "space_group": "C2/m", "property": "effective masses", "method": {"name": "r²SCAN+U without spin–orbit coupling or phonons, as the bare bands' conductivity masses, averaged over each edge's carriers at 300 K", "program": "The DFT code and BoltzTraP2 26.3.1", "known_error": "We have no test on magnets, whose masses depend strongly on the functional and the U."}, "notes": ["A carrier's mass is the harmonic mean over directions.", "The distance to the next band is the least at one k-point, among the states within 0.1 eV of the edge.", "A density-of-states mass is that of one band with both spins which would hold as many carriers.", "Spin–orbit coupling on its heavy atoms can change the masses markedly.", "The moments are held in their order, which a real crystal may have lost at 300 K. Another order, even of nearly the same energy, can halve or double a heavy mass.", "These masses can depend strongly on the U, and with the same U two codes differed by a quarter in one of our tests. Real carriers in such a crystal may hop as small polarons, which are left out.", "Coordinates of k are in the reciprocal axes of the conventional cell.", "The remaining notes are on the crystal's structure and ground state.", "In our tests on oxides, the gap in r²SCAN with a U missed measured ones by 0.5 eV on average, and was about as often too wide as too narrow.", "r²SCAN+U can choose the wrong magnetic order, or give one to a crystal that really has none."], "caution": "The crystal's structure or ground state is in some doubt; see the notes after the results.", "values": {"electron_mass_mₑ": 1.3, "electron_masses_by_direction_mₑ": {"at 4° from a": 1.1, "along b": 1.3, "at 4° from the normal to the ab plane": 1.7}, "electron_density_of_states_mass_mₑ": 3.1, "effective_density_of_conduction_states_at_300_K_per_cm3": 1.4e+20, "conduction_bottom_at": "near k = (0.49, 0, −0.46)", "distance_to_the_next_conduction_band_of_its_spin_eV": 0.11, "distance_to_the_conduction_bottom_of_the_other_spin_eV": 0.01, "hole_mass_mₑ": 2.9, "hole_masses_by_direction_mₑ": {"at 2° from a": 2.9, "along b": 2.9, "at 2° from the normal to the ab plane": 2.9}, "hole_density_of_states_mass_mₑ": 7.2, "effective_density_of_valence_states_at_300_K_per_cm3": 4.9e+20, "valence_top_at": "near k = (0.14, 0.49, 0.41)", "distance_to_the_next_valence_band_of_its_spin_eV": 0.13, "distance_to_the_valence_top_of_the_other_spin_eV": 0.03}, "structure": {"cell": {"a": 4.884, "b": 8.454, "c": 5.566, "beta": 106.91}, "sites": [["Gd", "2a", 0, 0, 0], ["Co", "2d", 0, 0.5, 0.5], ["Co", "4h", 0, 0.1683, 0.5], ["O", "4i", 0.227, 0, 0.6879], ["O", "8j", 0.2306, 0.3343, 0.6897]], "relaxed_in": "r²SCAN+U (U = 2.3 eV on Co)", "starting_structure": "a guess, made by putting other elements into another crystal's structure, and relaxing or resizing it with learned potentials"}, "ground_state": {"method": "r²SCAN+U", "program": "dft", "energy_above_hull_meV_per_atom": 20, "magnetic_order": "ferromagnetic", "kind_of_order_is_decided_in_this_method": false}, "notes_on_the_results": {"notes": ["The remaining notes are on the crystal's structure and ground state.", "The magnetic order is undecided, since the lowest states are too close to rank with confidence."]}, "run_times": {"this_property": ["r²SCAN+U single point with band energies, 6 runs (10 atoms, 384 k-points, spin-polarised): from 8 s (bands at 144 k-points) to 22 s (bands at 255 k-points) on 16 vCPUs, summing to 90 s.", "BoltzTraP2, band interpolation and Boltzmann transport (10 atoms, 15 bands, 640 irreducible k-points): 25 s on 4 vCPUs (Intel Xeon).", "Together these used 26 vCPU-minutes."]}}